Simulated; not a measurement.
{"series": "Core levels after adsorption of CoCp(CO)2 on the bare nonpolar faces of hexagonal semiconductors", "what_changes": "the compound", "about": "These values are gathered from the members' own records, and the series may have further members that aren't given here. A pair of members is compared in the methods that have both. The methods disagree on it if two put it in opposite orders, each by more than any stated margin, and it's otherwise too close to tell if one is within that margin. Signs are counted likewise. A percentage is null where the mean size is within the margin. Agreement between methods doesn't show that they're right.", "quantities": [{"quantity": "Co 2p3/2 binding energy from the clean face's vacuum level, in eV", "methods_and_checks": ["Plane-wave PAW DFT in VASP 6.6.1, as the difference of total energies with and without a core hole, corrected on a surface for the hole's periodic images. Each functional takes the same structure, which r²SCAN+rVV10 in our DFT code relaxed, mostly from a learned potential's proposal. Each element's binding energies are tied to one measured line, so the functionals' agreement on their size shows little, and it's their changes between members that test them. The runs have a frozen core, and on our test molecules r²SCAN's 2p shifts of Al, Si, P and S were on average 6 to 7% larger than all-electron PySCF's, by up to 0.6 eV, and some metals' were off by as large a share or more. A small shift whose initial- and final-state parts nearly cancel can be off by a larger one. A member with unlike atoms of an element gives the sort that its note names. Unless the quantity names an element, that atom can be of another element from one member to the next, as the one that binds comes first. Outside metals each face has its own zero, its vacuum level, so a change of binding energy between faces includes that of their potentials, and spectra wouldn't show it as it stands. Members can differ in their site and coverage, and their own records have the known errors."], "members": [{"member": "bare AlN(10-10)", "note": "2p3/2 of Co in CoCp(CO)2, bonded to 7 C, and to Al of the surface; its sort is unchecked against measurements", "r²SCAN": 785.62, "HSE06": 785.72, "PBEsol": 785.5}, {"member": "bare GaN(10-10)", "note": "2p3/2 of Co in CoCp(CO)2, bonded to 7 C, and to Ga of the surface; its sort is unchecked against measurements", "r²SCAN": 785.54, "HSE06": 785.65, "PBEsol": 785.41}], "agreement": {"margin": 0.1, "all methods": {"on_each_member's_sign": {"agree": 2, "disagree": 0}, "on_each_pair's_order": {"agree": 0, "disagree": 0, "too_close_to_tell": 1}}, "HSE06 against r²SCAN": {"on_each_member's_sign": {"agree": 2, "disagree": 0}, "on_each_pair's_order": {"agree": 0, "disagree": 0, "too_close_to_tell": 1}, "mean_difference": 0.105, "mean_absolute_difference_as_percent_of_the_mean_size": 0.0, "mean_absolute_difference_in_changes_between_members_as_percent_of_their_mean_size": null}, "PBEsol against r²SCAN": {"on_each_member's_sign": {"agree": 2, "disagree": 0}, "on_each_pair's_order": {"agree": 0, "disagree": 0, "too_close_to_tell": 1}, "mean_difference": -0.125, "mean_absolute_difference_as_percent_of_the_mean_size": 0.0, "mean_absolute_difference_in_changes_between_members_as_percent_of_their_mean_size": null}}}, {"quantity": "shift from free CoCp(CO)2's Co bonded to 7 C, in eV", "methods_and_checks": ["Plane-wave PAW DFT in VASP 6.6.1, as the difference of total energies with and without a core hole, corrected on a surface for the hole's periodic images. Each functional takes the same structure, which r²SCAN+rVV10 in our DFT code relaxed, mostly from a learned potential's proposal. Each element's binding energies are tied to one measured line, so the functionals' agreement on their size shows little, and it's their changes between members that test them. The runs have a frozen core, and on our test molecules r²SCAN's 2p shifts of Al, Si, P and S were on average 6 to 7% larger than all-electron PySCF's, by up to 0.6 eV, and some metals' were off by as large a share or more. A small shift whose initial- and final-state parts nearly cancel can be off by a larger one. A member with unlike atoms of an element gives the sort that its note names. Unless the quantity names an element, that atom can be of another element from one member to the next, as the one that binds comes first. Outside metals each face has its own zero, its vacuum level, so a change of binding energy between faces includes that of their potentials, and spectra wouldn't show it as it stands. Members can differ in their site and coverage, and their own records have the known errors."], "members": [{"member": "bare AlN(10-10)", "note": "2p3/2 of Co in CoCp(CO)2, bonded to 7 C, and to Al of the surface; counted from free CoCp(CO)2's Co bonded to 7 C; its sort is unchecked against measurements", "r²SCAN": -0.85, "HSE06": -0.76, "PBEsol": -0.93}, {"member": "bare GaN(10-10)", "note": "2p3/2 of Co in CoCp(CO)2, bonded to 7 C, and to Ga of the surface; counted from free CoCp(CO)2's Co bonded to 7 C; its sort is unchecked against measurements", "r²SCAN": -0.94, "HSE06": -0.83, "PBEsol": -1.02}], "agreement": {"margin": 0.1, "all methods": {"on_each_member's_sign": {"agree": 2, "disagree": 0}, "on_each_pair's_order": {"agree": 0, "disagree": 0, "too_close_to_tell": 1}}, "HSE06 against r²SCAN": {"on_each_member's_sign": {"agree": 2, "disagree": 0}, "on_each_pair's_order": {"agree": 0, "disagree": 0, "too_close_to_tell": 1}, "mean_difference": 0.1, "mean_absolute_difference_as_percent_of_the_mean_size": 11.2, "mean_absolute_difference_in_changes_between_members_as_percent_of_their_mean_size": null}, "PBEsol against r²SCAN": {"on_each_member's_sign": {"agree": 2, "disagree": 0}, "on_each_pair's_order": {"agree": 0, "disagree": 0, "too_close_to_tell": 1}, "mean_difference": -0.08, "mean_absolute_difference_as_percent_of_the_mean_size": 8.9, "mean_absolute_difference_in_changes_between_members_as_percent_of_their_mean_size": null}}}, {"quantity": "O 1s binding energy from the clean face's vacuum level, in eV", "methods_and_checks": ["Plane-wave PAW DFT in VASP 6.6.1, as the difference of total energies with and without a core hole, corrected on a surface for the hole's periodic images. Each functional takes the same structure, which r²SCAN+rVV10 in our DFT code relaxed, mostly from a learned potential's proposal. Each element's binding energies are tied to one measured line, so the functionals' agreement on their size shows little, and it's their changes between members that test them. The runs have a frozen core, and on our test molecules r²SCAN's 2p shifts of Al, Si, P and S were on average 6 to 7% larger than all-electron PySCF's, by up to 0.6 eV, and some metals' were off by as large a share or more. A small shift whose initial- and final-state parts nearly cancel can be off by a larger one. A member with unlike atoms of an element gives the sort that its note names. Unless the quantity names an element, that atom can be of another element from one member to the next, as the one that binds comes first. Outside metals each face has its own zero, its vacuum level, so a change of binding energy between faces includes that of their potentials, and spectra wouldn't show it as it stands. Members can differ in their site and coverage, and their own records have the known errors."], "members": [{"member": "bare AlN(10-10)", "note": "1s of O in CoCp(CO)2, bonded to C, and to Al of the surface; the mean of 1 at 537.07 and 1 at 538.55 in r²SCAN; its sort is unchecked against measurements", "r²SCAN": 537.81, "HSE06": 537.79, "PBEsol": 537.85}, {"member": "bare GaN(10-10)", "note": "1s of O in CoCp(CO)2, bonded to C, and to Ga of the surface; its sort is unchecked against measurements", "r²SCAN": 536.79, "HSE06": 536.71, "PBEsol": 536.89}], "agreement": {"margin": 0.1, "all methods": {"on_each_member's_sign": {"agree": 2, "disagree": 0}, "on_each_pair's_order": {"agree": 1, "disagree": 0}}, "HSE06 against r²SCAN": {"on_each_member's_sign": {"agree": 2, "disagree": 0}, "on_each_pair's_order": {"agree": 1, "disagree": 0}, "mean_difference": -0.05, "mean_absolute_difference_as_percent_of_the_mean_size": 0.0, "mean_absolute_difference_in_changes_between_members_as_percent_of_their_mean_size": 5.9}, "PBEsol against r²SCAN": {"on_each_member's_sign": {"agree": 2, "disagree": 0}, "on_each_pair's_order": {"agree": 1, "disagree": 0}, "mean_difference": 0.07, "mean_absolute_difference_as_percent_of_the_mean_size": 0.0, "mean_absolute_difference_in_changes_between_members_as_percent_of_their_mean_size": 5.9}}}, {"quantity": "shift from free CoCp(CO)2's O bonded to C, in eV", "methods_and_checks": ["Plane-wave PAW DFT in VASP 6.6.1, as the difference of total energies with and without a core hole, corrected on a surface for the hole's periodic images. Each functional takes the same structure, which r²SCAN+rVV10 in our DFT code relaxed, mostly from a learned potential's proposal. Each element's binding energies are tied to one measured line, so the functionals' agreement on their size shows little, and it's their changes between members that test them. The runs have a frozen core, and on our test molecules r²SCAN's 2p shifts of Al, Si, P and S were on average 6 to 7% larger than all-electron PySCF's, by up to 0.6 eV, and some metals' were off by as large a share or more. A small shift whose initial- and final-state parts nearly cancel can be off by a larger one. A member with unlike atoms of an element gives the sort that its note names. Unless the quantity names an element, that atom can be of another element from one member to the next, as the one that binds comes first. Outside metals each face has its own zero, its vacuum level, so a change of binding energy between faces includes that of their potentials, and spectra wouldn't show it as it stands. Members can differ in their site and coverage, and their own records have the known errors."], "members": [{"member": "bare AlN(10-10)", "note": "1s of O in CoCp(CO)2, bonded to C, and to Al of the surface; the mean of 1 at -1.95 and 1 at -0.48 in r²SCAN; counted from free CoCp(CO)2's O bonded to C; its sort is unchecked against measurements", "r²SCAN": -1.22, "HSE06": -1.32, "PBEsol": -1.24}, {"member": "bare GaN(10-10)", "note": "1s of O in CoCp(CO)2, bonded to C, and to Ga of the surface; counted from free CoCp(CO)2's O bonded to C; its sort is unchecked against measurements", "r²SCAN": -2.22, "HSE06": -2.39, "PBEsol": -2.19}], "agreement": {"margin": 0.1, "all methods": {"on_each_member's_sign": {"agree": 2, "disagree": 0}, "on_each_pair's_order": {"agree": 1, "disagree": 0}}, "HSE06 against r²SCAN": {"on_each_member's_sign": {"agree": 2, "disagree": 0}, "on_each_pair's_order": {"agree": 1, "disagree": 0}, "mean_difference": -0.135, "mean_absolute_difference_as_percent_of_the_mean_size": 7.8, "mean_absolute_difference_in_changes_between_members_as_percent_of_their_mean_size": 7.0}, "PBEsol against r²SCAN": {"on_each_member's_sign": {"agree": 2, "disagree": 0}, "on_each_pair's_order": {"agree": 1, "disagree": 0}, "mean_difference": 0.005, "mean_absolute_difference_as_percent_of_the_mean_size": 1.5, "mean_absolute_difference_in_changes_between_members_as_percent_of_their_mean_size": 5.0}}}, {"quantity": "C 1s binding energy from the clean face's vacuum level, in eV", "methods_and_checks": ["Plane-wave PAW DFT in VASP 6.6.1, as the difference of total energies with and without a core hole, corrected on a surface for the hole's periodic images. Each functional takes the same structure, which r²SCAN+rVV10 in our DFT code relaxed, mostly from a learned potential's proposal. Each element's binding energies are tied to one measured line, so the functionals' agreement on their size shows little, and it's their changes between members that test them. The runs have a frozen core, and on our test molecules r²SCAN's 2p shifts of Al, Si, P and S were on average 6 to 7% larger than all-electron PySCF's, by up to 0.6 eV, and some metals' were off by as large a share or more. A small shift whose initial- and final-state parts nearly cancel can be off by a larger one. A member with unlike atoms of an element gives the sort that its note names. Unless the quantity names an element, that atom can be of another element from one member to the next, as the one that binds comes first. Outside metals each face has its own zero, its vacuum level, so a change of binding energy between faces includes that of their potentials, and spectra wouldn't show it as it stands. Members can differ in their site and coverage, and their own records have the known errors."], "members": [{"member": "bare AlN(10-10)", "note": "1s of C in CoCp(CO)2, bonded to O and Co, and to N of the surface; its own record has a doubt; its sort is unchecked against measurements. Its energy was slow to settle, probably as electrons drifted into a level that the hole pulls down, so every functional's value may include some or all of that transfer.", "HSE06": 292.38, "PBEsol": 292.13}, {"member": "bare GaN(10-10)", "note": "1s of C in CoCp(CO)2, bonded to O and Co, and to N of the surface; its own record has a doubt; its sort is unchecked against measurements. Its energy was slow to settle, probably as electrons drifted into a level that the hole pulls down, so every functional's value may include some or all of that transfer.", "HSE06": 292.14, "PBEsol": 291.97}]}, {"quantity": "shift from free CoCp(CO)2's C bonded to O and Co, in eV", "methods_and_checks": ["Plane-wave PAW DFT in VASP 6.6.1, as the difference of total energies with and without a core hole, corrected on a surface for the hole's periodic images. Each functional takes the same structure, which r²SCAN+rVV10 in our DFT code relaxed, mostly from a learned potential's proposal. Each element's binding energies are tied to one measured line, so the functionals' agreement on their size shows little, and it's their changes between members that test them. The runs have a frozen core, and on our test molecules r²SCAN's 2p shifts of Al, Si, P and S were on average 6 to 7% larger than all-electron PySCF's, by up to 0.6 eV, and some metals' were off by as large a share or more. A small shift whose initial- and final-state parts nearly cancel can be off by a larger one. A member with unlike atoms of an element gives the sort that its note names. Unless the quantity names an element, that atom can be of another element from one member to the next, as the one that binds comes first. Outside metals each face has its own zero, its vacuum level, so a change of binding energy between faces includes that of their potentials, and spectra wouldn't show it as it stands. Members can differ in their site and coverage, and their own records have the known errors."], "members": [{"member": "bare AlN(10-10)", "note": "1s of C in CoCp(CO)2, bonded to O and Co, and to N of the surface; counted from free CoCp(CO)2's C bonded to O and Co; its own record has a doubt; its sort is unchecked against measurements. Its energy was slow to settle, probably as electrons drifted into a level that the hole pulls down, so every functional's value may include some or all of that transfer.", "HSE06": -0.84, "PBEsol": -0.74}, {"member": "bare GaN(10-10)", "note": "1s of C in CoCp(CO)2, bonded to O and Co, and to N of the surface; counted from free CoCp(CO)2's C bonded to O and Co; its own record has a doubt; its sort is unchecked against measurements. Its energy was slow to settle, probably as electrons drifted into a level that the hole pulls down, so every functional's value may include some or all of that transfer.", "HSE06": -1.08, "PBEsol": -0.89}]}, {"quantity": "shift from free CoCp(CO)2's C bonded to H, 2 C and Co, in eV", "methods_and_checks": ["Plane-wave PAW DFT in VASP 6.6.1, as the difference of total energies with and without a core hole, corrected on a surface for the hole's periodic images. Each functional takes the same structure, which r²SCAN+rVV10 in our DFT code relaxed, mostly from a learned potential's proposal. Each element's binding energies are tied to one measured line, so the functionals' agreement on their size shows little, and it's their changes between members that test them. The runs have a frozen core, and on our test molecules r²SCAN's 2p shifts of Al, Si, P and S were on average 6 to 7% larger than all-electron PySCF's, by up to 0.6 eV, and some metals' were off by as large a share or more. A small shift whose initial- and final-state parts nearly cancel can be off by a larger one. A member with unlike atoms of an element gives the sort that its note names. Unless the quantity names an element, that atom can be of another element from one member to the next, as the one that binds comes first. Outside metals each face has its own zero, its vacuum level, so a change of binding energy between faces includes that of their potentials, and spectra wouldn't show it as it stands. Members can differ in their site and coverage, and their own records have the known errors."], "members": [{"member": "bare AlN(10-10)", "note": "1s of C in CoCp(CO)2, bonded to H, 2 C and Co; counted from free CoCp(CO)2's C bonded to H, 2 C and Co; its sort is unchecked against measurements", "r²SCAN": -0.78, "PBEsol": -0.84}, {"member": "bare GaN(10-10)", "note": "1s of C in CoCp(CO)2, bonded to H, 2 C and Co; counted from free CoCp(CO)2's C bonded to H, 2 C and Co; its sort is unchecked against measurements", "r²SCAN": -0.77, "HSE06": -0.67, "PBEsol": -0.82}]}, {"quantity": "shift from the substrate's own line, of a surface atom that the species has changed, in eV", "methods_and_checks": ["Plane-wave PAW DFT in VASP 6.6.1, as the difference of total energies with and without a core hole, corrected on a surface for the hole's periodic images. Each functional takes the same structure, which r²SCAN+rVV10 in our DFT code relaxed, mostly from a learned potential's proposal. Each element's binding energies are tied to one measured line, so the functionals' agreement on their size shows little, and it's their changes between members that test them. The runs have a frozen core, and on our test molecules r²SCAN's 2p shifts of Al, Si, P and S were on average 6 to 7% larger than all-electron PySCF's, by up to 0.6 eV, and some metals' were off by as large a share or more. A small shift whose initial- and final-state parts nearly cancel can be off by a larger one. A member with unlike atoms of an element gives the sort that its note names. Unless the quantity names an element, that atom can be of another element from one member to the next, as the one that binds comes first. Outside metals each face has its own zero, its vacuum level, so a change of binding energy between faces includes that of their potentials, and spectra wouldn't show it as it stands. Members can differ in their site and coverage, and their own records have the known errors."], "members": [{"member": "bare AlN(10-10)", "note": "2p3/2 of surface Al bonded to 3 N, and to O of the species; the mean of 1 at 0.57 and 1 at 1.35 in r²SCAN; its sort is unchecked against measurements", "r²SCAN": 0.96, "HSE06": 1.0}, {"member": "bare GaN(10-10)", "note": "2p3/2 of surface Ga bonded to 3 N, and to O of the species; its sort is unchecked against measurements", "r²SCAN": 0.5, "HSE06": 0.56, "PBEsol": 0.46}]}]}